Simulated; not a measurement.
{"formula": "Sc5PS5", "space_group": "C2/m", "property": "optical response and colour of a metal", "method": {"name": "r²SCAN", "program": "dft", "known_error": "In our tests on 21 metals, its reflectance near 633 nm missed the measured one by 4 percentage points in the median, but by 19 to 28 in copper, TiN and AuAl₂, and in an earlier test by 38 in VN."}, "notes": ["The spectrum is that of independent particles, without local fields or spin–orbit coupling. The free electrons' damping isn't calculated, but taken as 0.1 eV. The transitions between bands are smeared by 0.1 eV, and their lifetimes, which would smooth peaks and dips, are left out.", "A reflectance is a flat surface's at normal incidence, and the colour is that of its mirror reflection in daylight. They and ε are means over polarisations. The film is free-standing and has that mean ε, and the sunlight is AM1.5G. The sphere is far smaller than the wavelength, and a value for a range is a mean over photon energy. The dip is the lowest clear local minimum from 390 to 750 nm, and its place is only rough.", "The lowest plasmon is taken as the first energy at which ε₁ rises through zero with an ε₂ under 2, or under 5 if that zero is sharp. The strongest peak of energy loss can lie far higher."], "values": {"unscreened_plasma_energy_of_free_electrons_eV": 3.74, "least_unscreened_plasma_energy_over_polarisations_eV": 3.17, "polarisation_of_plasmon_and_onset": "in the direction in which the crystal conducts best", "lowest_plasmon_eV": 1.52, "interband_onset_eV": null, "width_of_clear_window_above_plasmon_eV": 0.0, "reflectance_percent": {"450 nm": 24, "550 nm": 18, "633 nm": 12, "650 nm": 10}, "permittivity_at_633_nm": {"ε1": 3.8, "ε2": 1.4}, "dip_in_reflectance": {"wavelength_nm": 690, "reflectance_percent": 8}, "interband_ε2": {"0.5 eV": 4.0, "0.75 eV": 7.9, "1 eV": 8.3, "1.25 eV": 4.0, "1.5 eV": 2.1, "2 eV": 1.3, "3 eV": 4.3, "5 eV": 7.1}, "colour_CIELAB": {"L*": 49, "a*": -3, "b*": -12, "C*": 13}, "sunlight_absorbed_by_an_opaque_piece_percent": 64, "daylight_through_a_10_nm_film_percent": 77, "width_of_hyperbolic_range_eV": 0.0, "absorption_of_a_small_sphere_in_water_um2_per_um3": {"400 to 700 nm": 6.4, "700 to 1350 nm": 22}, "mean_interband_ε2_from_800_to_2500_nm": 5.6}, "structure": {"cell": {"a": 11.688, "b": 5.209, "c": 7.362, "beta": 108.35}, "sites": [["Sc", "2a", 0, 0, 0], ["Sc", "4i", 0.3367, 0, 0.6655], ["Sc", "4i", 0.3406, 0, 0.1738], ["P", "2b", 0, 0.5, 0], ["S", "2d", 0, 0.5, 0.5], ["S", "4i", 0.1698, 0, 0.3327], ["S", "4i", 0.171, 0, 0.8391]], "relaxed_in": "r²SCAN", "starting_structure": "a calculated one from the Alexandria database"}, "ground_state": {"method": "r²SCAN", "program": "dft", "energy_above_hull_meV_per_atom": 0, "magnetic_order": "none"}, "notes_on_the_results": {"notes": ["The free electrons' plasma energy is 3.74 eV (4.1 along b, 3.9 at 32° from c and 3.2 at 13° from a). The plasmon is given for light polarised in the direction in which the crystal conducts best. With the transitions between bands, the lowest plasmon lies at 1.52 eV, where that polarisation's ε₁ rises through zero and ε₂, with the free electrons' part, is 1.6.", "Up to 8 eV, the mean ε₂ of the transitions between bands has local peaks of 8.9 at 0.9 eV and 8.7 at 3.9 eV. For light polarised in the direction in which the crystal conducts best, the ε₂ of the transitions between bands is already over 1 at 0.3 eV, the lowest energy that is looked at, so no onset is given. But it falls under 1 higher up. Counting only energies below 5 eV, it stays there longest from 1.72 eV, and that stretch ends at 1.92 eV. It is over 1 at the plasmon, so no clear window, in which it would stay under 1, opens there.", "At 633 nm, depending on the polarisation, the reflectance runs from 10 to 13%, a contrast of 2 points by the unrounded values.", "Between 0.5 and 5 eV, a small sphere of it in water absorbs with its most prominent peak at 1.30 eV, where its cross-section for each volume is 41 μm² per μm³ and ε is −3.1 + 1.9i for the polarisation that absorbs most. The sphere's plasmon needs ε₁ near −3.5 and a small ε₂.", "From 0.72 eV to 0.87 eV, ε₁ is negative for one polarisation and positive for another, and that is the widest of several such stretches. But to count as hyperbolic it has to be larger in size than ε₂ in both, and no such range is 0.05 eV wide. Within that stretch it comes nearest at 0.84 eV, where ε is −17 + 4.2i along b and 0.44 + 18i along a."]}, "run_times": {"this_property": ["r²SCAN single point with independent-particle optics (11 atoms, 288 k-points, 134 bands, k·p interpolation between the k-points): 43 s on 16 vCPUs (AMD EPYC)."]}}